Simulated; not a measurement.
{"formula": "Mn3Sn", "space_group": "P6_3/mmc", "property": "relaxed structure and ground state", "method": {"name": "PBE", "program": "dft", "in_general": "The crystal is relaxed with density functional theory in a plane-wave PAW code, using PBE, a GGA functional, with spin. DFT starts from a learned potential's guess (PET-MAD or PET-OMat) where that lies near the starting structure, and from the starting structure too where the guess goes far. A few collinear magnetic orders are tried wherever a moment survives, and the relaxation keeps the starting symmetry unless such an order lowers it. All this is at 0 K, for perfectly ordered crystals, without zero-point energy, spin–orbit coupling, a Hubbard U or long-range dispersion forces.", "caveats": ["Real crystals have a little extra Mn on the Sn sites. This is the ideal Mn₃Sn."]}, "caution": "Some of these results are doubtful; see the notes after them.", "values": {"volume_Å3_per_atom": 14.35, "density_g_per_cm3": 8.2, "formation_energy_eV_per_atom": 0.124, "band_gap_eV": 0.0, "magnetic_order": "antiferromagnetic", "net_spin_moment_μB_per_formula_unit": 0.0, "largest_atomic_spin_moment_μB": 2.57}, "structure": {"cell": {"a": 5.494, "c": 4.391}, "sites": [["Mn", "6h", 0.8453, 0.6906, 0.25], ["Sn", "2c", "1/3", "2/3", 0.25]], "relaxed_in": "PBE", "starting_structure": "a measured one from the Crystallography Open Database", "before_relaxation": {"space_group": "P6_3/mmc", "cell": {"a": 5.67, "c": 4.53}, "sites": [["Mn", "6h", 0.833, 0.666, 0.25], ["Sn", "2c", "1/3", "2/3", 0.25]]}}, "measured": ["Measured at an unlisted temperature: a = 5.670 Å and c = 4.530 Å (Transactions of the Metallurgical Society of AIME 242, 1661, 1968; COD 1522909). The relaxed volume is 9.0% smaller. In the measured cell, the relaxed fractional coordinates put every atom within 0.13 Å of its measured place."], "notes_on_the_results": {"notes": ["Relaxed Mn₃Sn: space group P6_3/mmc, 8 atoms in the primitive cell, 14.35 Å³ per atom, 8.20 g/cm³", "Neighbours: Mn has 8 Mn (2 at 2.55, 4 at 2.64 and 2 at 2.94 Å) and 4 Sn (2 at 2.75 and 2 at 2.78 Å) [anticuboctahedron]. Sn has 12 Mn (6 at 2.75 and 6 at 2.78 Å) [anticuboctahedron]. The shortest Sn–Sn distance is 3.86 Å.", "DFT ends in this structure both from the starting structure and from a learned potential's guess.", "Formation energy: 0.124 eV per atom, from α-Mn (space group I-43m, taken as ferrimagnetic, unlike the real metal) and grey Sn (space group Fd-3m).", "Magnetism: antiferromagnetic, with no net moment. Spins are parallel out to 2.55 Å, and opposed in all of the Mn–Mn pairs at 2.64 Å and in 2/3 at 2.94 Å. The moments within atomic spheres, whose radii are about 0.4 of each atom's shortest bond and so grow with it, are Mn ±2.57 and ±2.32 μB.", "This is the lowest state found from 28 collinear starts. On one structure close to the final one, rougher runs with fewer k-points give the states these energies in meV per Mn, by the share of Mn–Mn pairs that are opposed: this order (none at 2.55 Å, all at 2.64 Å and 2/3 at 2.94 Å), −75; 2/3 at 2.55 Å, 2/3 at 2.64 Å and 2/3 at 2.94 Å, −62; none at 2.55 Å, all at 2.64 Å and none at 2.94 Å, −54; none at 2.55 Å, half at 2.64 Å and none at 2.94 Å, −34; parallel (1.9 μB on Mn), 0. With each relaxed and with the full k-points, this state lies 54 meV per Mn below parallel spins. The list leaves out further states, from −23 up.", "By our own fit to the orders' energies, the couplings compete. So a non-collinear order, which this search leaves out, may be lower.", "This order shifts atoms by up to 0.04 Å, which is averaged out in the structure above.", "Band gap (PBE): none, as the valence and conduction bands overlap, by at least 0.14 eV. The density of states at the Fermi level, averaged over about 0.1 eV, is 0.27 per eV per atom."], "on_the_method": {"caveats": ["By our own fit to the orders' energies, the couplings compete. So a non-collinear order, which this search leaves out, may be lower."]}}, "run_times": {"this_calculation": ["PBE single point, 67 runs: from 8 s (8 atoms, 392 k-points, light settings) to 5.4 min (16 atoms, 192 k-points, spin-polarised, light settings) on 4 vCPUs (Intel Xeon), summing to 89 min.", "PBE single point, 6 runs (spin-polarised): from 27 s (16 atoms, 196 k-points, light settings) to 83 s (8 atoms, 1,100 k-points) on 16 vCPUs (Intel Xeon), summing to 5.3 min.", "PBE relaxation, 7 runs (8 atoms, spin-polarised): from 81 s (441 k-points, 6 steps) to 3.6 min (441 k-points, 7 steps) on 4 vCPUs (Intel Xeon), summing to 15 min.", "PBE relaxation, 5 runs (spin-polarised): from 61 s (8 atoms, 441 k-points, 6 steps) to 2.0 min (16 atoms, 180 k-points, 7 steps) on 16 vCPUs (Intel Xeon), summing to 7.6 min.", "PBE single point with band energies, 3 runs (16 atoms, 600 k-points, spin-polarised): from 71 s (bands at 7 k-points) to 3.4 min (bands at 192 k-points) on 16 vCPUs (Intel Xeon), summing to 5.9 min.", "Together these used 12 vCPU-hours."]}}